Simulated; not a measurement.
{"formula": "MgAl(HPO4)(PO4)·2H2O", "space_group": "P2_1", "property": "refractive index and optical absorption", "method": {"name": "r²SCAN by independent particles, moved to HSE06's gap, without excitons, local fields, phonons or spin–orbit coupling", "program": "dft", "known_error": "In our tests on 54 crystals with direct gaps over 1.2 eV, it missed the refractive index measured below the gap by 3% on average, while Abbe numbers were about a quarter too high, and absorption near the edge was often only half the measured."}, "notes": ["The onsets share the error of HSE06's gap. In our tests on 19 crystals other than halides to which it gave over 6 eV, HSE06 missed the measured gap, mostly an edge of absorption, by 0.65 eV on average, and was usually too narrow.", "The remaining notes are on the crystal's structure and ground state.", "The gap in r²SCAN is typically 20 to 30% too narrow, by our tests."], "values": {"refractive_index_at_long_wavelengths": 1.53, "electronic_permittivity": 2.35, "refractive_index_at_589_nm": 1.54, "refractive_index_at_589_nm_by_polarisation": {"at 42° from a": 1.53, "at 29° from c": 1.54, "along b": 1.56}, "birefringence_at_long_wavelengths": 0.027, "birefringence_at_589_nm": 0.027, "abbe_number": 90, "onset_of_direct_absorption_at_1_per_μm_eV": 7.92, "onset_above_band_gap_eV": 0.73, "onset_of_direct_absorption_at_10_per_μm_eV": 9.26, "direct_absorption_at_589_nm_per_μm": 0, "efficiency_of_an_ideal_solar_cell_0.5_μm_thick_by_direct_absorption_percent": 0.0}, "structure": {"cell": {"a": 4.986, "b": 7.767, "c": 9.933, "beta": 102.92}, "sites": [["Mg", "2a", 0.0132, -0.0058, 0.3484], ["Al", "2a", 0.2249, 0.5403, 0.1265], ["H", "2a", 0.249, 0.1447, 0.1678], ["H", "2a", 0.25, 0.7367, 0.8297], ["H", "2a", 0.2484, 0.8252, 0.6893], ["H", "2a", 0.2847, 0.2741, 0.4934], ["H", "2a", 0.4143, 0.9739, 0.2054], ["P", "2a", 0.3087, 0.2571, 0.9201], ["P", "2a", 0.3614, 0.6092, 0.4353], ["O", "2a", 0.1129, 0.1029, 0.8838], ["O", "2a", 0.1583, 0.7379, 0.7327], ["O", "2a", 0.2106, 0.7767, 0.4128], ["O", "2a", 0.2337, 0.0281, 0.1996], ["O", "2a", 0.238, 0.4775, 0.5165], ["O", "2a", 0.252, 0.3377, 0.054], ["O", "2a", 0.2853, 0.3826, 0.8035], ["O", "2a", 0.3297, 0.149, 0.4823], ["O", "2a", 0.3942, 0.6851, 0.0372], ["O", "2a", 0.3983, 0.5234, 0.2989]], "relaxed_in": "r²SCAN", "starting_structure": "a calculated one from the Materials Cloud three-dimensional crystals database, as copied in the data set Massive Atomic Diversity"}, "ground_state": {"method": "r²SCAN", "program": "dft", "energy_above_hull_meV_per_atom": 8, "magnetic_order": "none"}, "notes_on_the_results": {"notes": ["Every transition is moved up by 1.19 eV, which makes the least direct gap 7.28 eV, as in HSE06. The band gap in HSE06 is 7.20 eV, and without phonons nothing is absorbed between the two.", "The transition across r²SCAN's least direct gap, at Γ, is weak: its Kane energy 2|p|²/m is 0.02 eV, as a mean over polarisations. The first transition at that point whose mean Kane energy is 1 eV or more lies 1.08 eV higher.", "Direct absorption that is under 1 per μm, but can still matter in a thick piece, begins at the least direct gap of 7.28 eV.", "Some polarisation reaches 1 per μm at 7.80 eV, and at 8.08 eV all of them do, a spread of 0.27 eV. The first polarisation lies nearly perpendicular to the bc plane and the last at 30° from c, 66° apart.", "Up to 14 eV, the mean ε₂, smoothed, has a peak of 3.1 at 11.9 eV."]}, "run_times": {"this_property": ["HSE06 single point with band energies (38 atoms, 16 k-points, bands at 4 k-points): 38 s on 16 vCPUs (AMD EPYC).", "r²SCAN single point with independent-particle optics, 2 runs (38 atoms, 54 k-points): 27 s (1 k-point for the optics, 67 empty bands) and 5.4 min (97 empty bands) on 16 vCPUs (AMD EPYC).", "Together these used 1.7 vCPU-hours."]}}